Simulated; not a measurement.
{"formula": "KNpVCl6", "space_group": "P-31c", "property": "magnetic ground state among collinear orders", "method": {"name": "r²SCAN+U+rVV10 (U = 1 eV on V)", "program": "dft", "known_error": "On oxides and halides with a U in our tests, it told rightly whether a magnet has a net moment or is an antiferromagnet in 158 of 184, missed measured ordered moments by 0.3 μB on average, and gave an order to 10 of 11 that really have none."}, "notes": ["The moments are spins alone, and a site's is that within a sphere whose radius is about 0.4 of its atom's shortest bond.", "The values with spin–orbit coupling rest on a further run, with no atom moved and the spins started along c. All the others leave it out. A small change in an actinide's spin doesn't show that the coupling matters little.", "A partly filled 5f shell has several states in r²SCAN, and a calculation can end in one that is up to 0.1 eV per atom above the lowest, with another gap and another ranking of the magnetic orders.", "The moments on neptunium are the spins alone, without the orbital moment, which opposes the spin and is usually as large or larger. The real moments on neptunium, and their order, may be quite different, or they may vanish.", "The fillings of the 5f orbitals in these states weren't compared, so some of the difference between them may not be a coupling of the spins.", "r²SCAN puts the filled 5f levels of neptunium too high and the empty ones too low, so the real gap may be much wider than r²SCAN's, as it was by 1.5 to 2 eV in our tests of three dioxides.", "With spin–orbit coupling a gap in r²SCAN+U+rVV10 is usually too narrow, so it needn't be nearer the real one than the gap without."], "caution": "Some of these results are doubtful; see the notes after them.", "values": {"magnetic_order": "antiferromagnetic", "kind_of_order_is_decided_in_this_method": true, "net_moment_μB_per_formula_unit": 0.0, "site_moments_μB": {"Np": [3.68, -3.68], "V": [2.49, -2.49]}, "with_spin_orbit": {"sizes_of_spin_moments_μB": {"Np": 3.55, "V": 2.49}}, "without_it_on_the_same_k_points": {"sizes_of_spin_moments_μB": {"Np": 3.68, "V": 2.49}}, "list_of_orders": [{"order": "spins opposed in 2/3 of the Np–V pairs at 3.90 Å and all at 6.67 Å", "energy_meV_per_magnetic_atom": -25}, {"order": "the ground state's order (spins opposed in 2/3 of the Np–V pairs at 3.90 Å and none at 6.67 Å)", "energy_meV_per_magnetic_atom": -25}, {"order": "spins opposed in 2/3 of the Np–V pairs at 3.90 Å and half at 6.67 Å", "energy_meV_per_magnetic_atom": -25}, {"order": "spins opposed in 1/3 of the Np–V pairs at 3.90 Å and none at 6.67 Å", "energy_meV_per_magnetic_atom": -18.2}, {"order": "parallel spins", "energy_meV_per_magnetic_atom": 0}, {"order": "spins opposed in all of the Np–V pairs at 3.90 Å and none at 6.67 Å", "energy_meV_per_magnetic_atom": 7.6}, {"order": "Np opposed to V (spins opposed in all of the Np–V pairs at 3.90 Å and all at 6.67 Å)", "energy_meV_per_magnetic_atom": 7.6}]}, "structure": {"cell": {"a": 6.79, "c": 13.17}, "sites": [["K", "2b", 0, 0, 0], ["Np", "2c", "1/3", "2/3", 0.25], ["V", "2d", "2/3", "1/3", 0.25], ["Cl", "12i", 0.0273, 0.3774, 0.6379]], "relaxed_in": "r²SCAN+U+rVV10 (U = 1 eV on V)", "starting_structure": "a calculated one from the Alexandria database"}, "ground_state": {"method": "r²SCAN+U+rVV10", "program": "dft", "energy_above_hull_meV_per_atom": 66}, "notes_on_the_results": {"notes": ["By their coarse meshes of k-points, the list's energies can be several meV off.", "Spins are opposed in 2/3 of the Np–V pairs at 3.92 Å. The spins form alternating (110) layers, 3.4 Å apart.", "This is the lowest state found from 18 collinear starts. The list's distances and energies, per Np or V atom, are from rougher runs with fewer k-points, on the structure relaxed from parallel spins. With the two compared states relaxed and with the full k-points, this state lies 30 meV per Np or V atom below parallel spins. The list leaves out further states, from −18.1 up.", "In its magnetic order, a distortion strains the crystal by up to 1.1% and shifts atoms by up to 0.05 Å, which is averaged out in the structure that is given.", "The ground state's band edges weren't searched for again with spin–orbit coupling, so its gap with that may be too wide."]}}